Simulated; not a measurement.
{"step": "cyclo[CH2CH2CHCHCH]* → CpH* + H*", "abbreviations": {"CpH": "cyclopentadiene, C5H6"}, "face": "Ni₂Al₃(10-11)", "about": "Part of a network of reactions for the thermal atomic layer deposition of Ni2Al3 on itself. The slab was cut from the crystal at rev-vdW-DF2's lattice (a = 4.023, c = 4.895 Å), and is 8.5 Å thick, with its lowest 56% of atoms held and Al outermost. In rev-vdW-DF2 it had the lowest surface energy of 27 endings of 9 low-index faces that aren't polar, each in its smallest cell, at chemical potentials midway between those of the film's equilibria with its two neighbouring solids. In rev-vdW-DF2's tests of this slab with Cl, CO and an adatom, a finer k-mesh than the energies' moved an energy of adsorption by up to 0.01 eV (0.9%), a wider cell (where the site was the same) by 0.01 eV (0.9%), and more held layers by 0.04 eV (2.9%), where the percentages are of those energies' mean size.", "method": "Plane-wave PAW DFT in our DFT code. rev-vdW-DF2 made the structures and vibrations, from starts that learned potentials proposed, and r²SCAN+rVV10, optB88-vdW and RPBE are single points on those structures. optB88-vdW is close kin to rev-vdW-DF2, so their agreement shows little, and RPBE has no dispersion, so it binds large fragments too weakly. A star marks what is adsorbed. Each fragment is alone in its cell on a clean face, where a film that grows is crowded and rough. Energies are electronic, with no zero-point energy unless they say so. The slab is Al60Ni30, with its lowest 50 atoms held, in a cell of 1.21 nm² by 25 Å, with a dipole correction. Its k-mesh is 2×2 shifted for structures and 3×3 for energies, which are extrapolated from a Gaussian smearing of 0.2 eV. Each energy had a search for lower electronic states. rev-vdW-DF2's also tested for a magnet, and the other methods have spin only where it found one. Wavenumbers are with the slab held still, so by the reduced mass the stretch of a bond to one of its atoms is too low, by up to about half where that atom is much the lighter. Reactants and products are each at their lowest found, and apart, from runs that aren't among those timed here. Atoms count as bonded within 1.22 times the sum of their covalent radii plus 0.1 Å, and hollows of different stacking aren't told apart.", "search": "The learned potential PET-MAD began 18 scans and 40 guesses with the bonds half made, and refined the lowest, which it also tried at 24 other places. Another learned potential climbed from 32 copies of the lowest tops. DFT tried 4 of the lowest paths, and a lower one may exist. Moves between sites and conformers are taken to be faster than the step. One calculator jumped between all these structures, which is the likely cause of any warning on its trajectory's energy.", "known_errors": ["Against 15 barriers of small molecules on Ru, Rh, Ir and NiAl, derived from measurements (three are those of functionals that match molecular beams, one of them RPBE), the mean absolute error was 0.41 eV (46% of the mean size) in rev-vdW-DF2, 0.50 (55%) in r²SCAN+rVV10, 0.35 (39%) in optB88-vdW and 0.16 (18%) in RPBE. On average rev-vdW-DF2 put the 7 from the gas 0.56 eV (77%) too low, the 5 splittings on the surface 0.29 eV (31%) too low and the 3 recombinations 0.28 eV (22%) too high. In rev-vdW-DF2, 29 differences between them of over 0.2 eV (0.87 on average) were 58% off, and 86% had the right sign. So rev-vdW-DF2 missed our pass mark (0.2 eV and 25%, with differences under 50% off and 85% right in sign). RPBE met it. Trends between faces are barely tested. No measured case had a halogen, a precursor or a large ligand, or was on Mo or a silicide.", "A random 162 steps were searched again on PET-MAD alone, about three times as hard and from another seed. In rev-vdW-DF2 its top was over 0.1 eV lower (about 14% of a typical barrier) in 24, and that much higher in 11. Only 10 of the lower ones were converged saddles that lead to the products, and those were at most 0.5 eV lower.", "As a test of the program alone, VASP made r²SCAN+rVV10 single points on the same structures for 1099 steps of smaller fragments without spin. Its barriers differed from our DFT code's by a mean 0.004 eV (0.6% of their mean size), and by at most 0.03."], "outcome": "The top is a saddle that was converged on DFT's forces, with a negative curvature along its mode. DFT relaxations from its two sides gave the structures before and after it. Those could stop at 0.05 eV/Å, so either may be a shelf and no true minimum.", "top_above_the_reactants_eV": {"rev-vdW-DF2": 1.11, "r²SCAN+rVV10": 1.15, "optB88-vdW": 1.11, "RPBE": 1.18, "range": "0.07 eV, 6% of their mean size (0.04 eV without RPBE)"}, "reaction_energy_eV": {"rev-vdW-DF2": 0.02, "r²SCAN+rVV10": -0.05, "optB88-vdW": 0.01, "RPBE": 0.05, "range": "0.10 eV, of values near zero (0.07 eV without RPBE)", "signs": "differ, but only by RPBE's"}, "rates": {"about": "By transition-state theory, at kT/h over the highest in free energy of the top and the two sides, with no tunnelling, diffusion or count of equivalent paths. Where two fragments meet, a constant is per site, and is to be multiplied by both coverages. The adsorbate's atoms vibrate harmonically on a rigid slab, with imaginary modes and those under 50 cm⁻¹ raised to that, which understates the entropy of what is loosely bound.", "°C": [200, 300, 400], "forward": {"rev-vdW-DF2_zero_point_change_to_the_top_eV": -0.15, "rev-vdW-DF2_prefactor_over_the_top_at_300_°C_per_s": "9.5e+12", "log10_rate_constant_per_s": {"rev-vdW-DF2": [2.7, 4.5, 5.9], "r²SCAN+rVV10": [2.3, 4.2, 5.6], "optB88-vdW": [2.7, 4.6, 5.9], "RPBE": [2.0, 3.9, 5.4], "range": [0.7, 0.7, 0.5], "range_without_RPBE": [0.4, 0.4, 0.3]}}, "backward": {"rev-vdW-DF2_zero_point_change_to_the_top_eV": -0.03, "rev-vdW-DF2_prefactor_over_the_top_at_300_°C_per_s": "4.5e+12", "log10_rate_constant_per_s": {"rev-vdW-DF2": [1.3, 3.3, 4.7], "r²SCAN+rVV10": [0.2, 2.4, 4.0], "optB88-vdW": [1.3, 3.3, 4.7], "RPBE": [1.0, 3.0, 4.5], "range": [1.1, 0.9, 0.7], "range_without_RPBE": [1.1, 0.9, 0.7]}}}, "in_rev-vdW-DF2": {"apart": {"cyclo[CH2CH2CHCHCH]*": "C to 1 Al (×3)", "CpH*": "C to 1 Al (×4)", "H*": "H to 1 Al"}, "along_the_path": {"before": {"eV_against_the_top_on_the_structures_mesh": -0.84, "parting_C8–H9_Å": 1.13, "bonded": "C to 1 Al (×3)"}, "top": {"eV_against_the_top_on_the_structures_mesh": 0.0, "parting_C8–H9_Å": 1.77, "bonded": "C to 1 Al (×3); H to 1 Al"}, "after": {"eV_against_the_top_on_the_structures_mesh": -0.34, "parting_C8–H9_Å": 2.75, "bonded": "C to 1 Al (×2); H to 1 Al"}}, "at_the_top": {"bonds_to_the_slab_Å": {"C1–Al(s)": [2.02], "C3–Al(s)": [2.06], "H9–Al(s)": [1.65], "C11–Al(s)": [2.38]}, "own_bonds_Å": {"C1–C3": 1.56, "C3–C5": 1.54, "C5–C8": 1.51, "C1–C11": 1.53, "C8–C11": 1.4}, "bader_charge_e": -2.04, "bader_charges_e": {"C1": -0.59, "C3": -0.58, "C5": 0.05, "C8": -0.02, "C11": -0.33}, "work_function_eV": {"clean": 3.87, "with_it": 3.78}, "largest_move_of_a_slab_atom_Å": 0.51, "wavenumbers_cm-1": "564i 113 130 168 247 290 383 459 563 591 678 722 764 831 881 893 923 950 963 988 1019 1058 1112 1153 1180 1245 1285 1371 1418 1613 2837 2857 2947 2949 3018 3071", "structure_Å": "C1 0.00 0.00 2.04; H2 0.73 -0.37 2.79; C3 -1.40 -0.66 2.21; H4 -1.31 -1.67 2.62; C5 -2.16 0.28 3.17; H6 -1.90 0.05 4.23; H7 -3.26 0.25 3.09; C8 -1.56 1.63 2.86; H9 -2.82 2.02 1.69; H10 -1.88 2.55 3.36; C11 -0.29 1.48 2.29; H12 0.51 2.19 2.53; Al(s) 0.63 -0.25 0.14; Al(s) -2.16 -0.93 0.32; Al(s) -2.89 1.90 0.05; Al(s) -0.19 2.40 0.10"}}, "run_times": ["a search for a fragment's poses with the learned potential PET-MAD (102 atoms): 648 s on 16 vCPUs (AMD EPYC).", "a search for a step's saddles with the learned potential PET-MAD (102 atoms): 1,486 s on 16 vCPUs (Intel Xeon).", "rev-vdW-DF2 search for a saddle and its ends in our DFT code, with the learned potential PET-MAD choosing the steps, 2 runs (102 atoms): 324 to 932 s each on 16 vCPUs (AMD EPYC).", "rev-vdW-DF2 relaxation of a slab in our DFT code (90 atoms): 31 s on 16 vCPUs (AMD EPYC).", "rev-vdW-DF2 single point on a slab in our DFT code, with a search for lower electronic states, 3 runs (90 to 102 atoms): 43 to 650 s each on 16 vCPUs (Intel Xeon).", "r²SCAN+rVV10 single point on a slab in our DFT code, with a search for lower electronic states, 2 runs (90 to 102 atoms): 135 to 468 s each on 16 vCPUs (AMD EPYC, Intel Xeon).", "optB88-vdW single point on a slab in our DFT code, with a search for lower electronic states, 2 runs (90 to 102 atoms): 32 to 77 s each on 16 vCPUs (AMD EPYC, Intel Xeon).", "RPBE single point on a slab in our DFT code, with a search for lower electronic states, 2 runs (90 to 102 atoms): 42 to 82 s each on 16 vCPUs (AMD EPYC, Intel Xeon).", "searches for saddles and their ends with a learned potential, and not DFT (102 atoms): 22 s on one shared H100.", "rev-vdW-DF2 force constants of an adsorbate by finite differences in our DFT code, 2 runs (102 atoms): 605 to 819 s each on 16 vCPUs (AMD EPYC)."]}